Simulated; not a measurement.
{"formula": "ScTe4", "space_group": "P4/mcc", "property": "phonon-limited electrical resistivity", "method": {"name": "Harmonic phonons and their coupling to the electrons by linear response in PBEsol, with spin–orbit coupling, and then the Boltzmann equation, whose result our own script scales to the converged plasma energy", "program": "dft", "known_error": "In our tests on 16 heavy metals it gave 0.6 to 1.3 times the measured resistivities, and typically 0.85 times."}, "notes": ["The mesh of phonons stands for a supercell 12 Å wide. The electrons' smearing of 0.4 eV, with which the phonons were calculated, can hide a weak charge-density wave. For the sums over the Fermi surface, the phonons and their coupling were interpolated onto a much denser mesh.", "The resistivity that is given without an axis is the inverse of the conductivity's mean over directions, the mean free path is a mean too, and the plasma energy a root mean square.", "In our tests on 19 superconductors, which were without spin–orbit coupling, λ in PBEsol missed the value inferred from experiment by a factor of 1.4 on average.", "It's in PBEsol since we don't run r²SCAN's linear response with spin–orbit coupling."], "caution": "Some of these results are doubtful; see the notes after them.", "structure": {"cell": {"a": 6.384, "c": 7.654}, "sites": [["Sc", "2a", 0, 0, 0.25], ["Te", "8m", 0.151, 0.3346, 0]], "relaxed_in": "r²SCAN+rVV10", "starting_structure": "a calculated one, made by putting other elements into a structure from the Materials Project or the Crystallography Open Database and relaxing it with the learned potential PET-OMat"}, "values": {"resistivity_300K_microohm_cm": 52, "resistivity_by_axis_300K_microohm_cm": {"a": 35, "c": 760}, "resistivity_rise_300K_percent_per_K": 0.35, "resistivity_77K_microohm_cm": 10, "resistivity_of_8nm_wire_along_best_of_three_axes_300K_microohm_cm": 57, "current_weighted_mean_free_path_300K_nm": 5.7, "drude_lifetime_300K_fs": 9.7, "electronic_thermal_conductivity_by_wiedemann_franz_300K_W_per_m_K": 14, "plasma_energy_eV": 3.1, "plasma_energy_by_axis_eV": {"a": 3.8, "c": 0.79}, "root_mean_square_fermi_speed_1e6_m_per_s": 0.56, "states_of_both_spins_at_fermi_level_per_eV_per_atom": 0.36, "electron_phonon_coupling_lambda": 0.42, "transport_electron_phonon_coupling": 0.42, "phonon_energy_below_which_half_of_the_transport_coupling_lies_meV": 10, "phonon_energy_below_which_half_of_the_resistivity_at_77K_lies_meV": 9.8}, "ground_state": {"method": "r²SCAN+rVV10", "program": "dft", "energy_above_hull_meV_per_atom": 67, "magnetic_order": "none"}, "notes_on_the_results": {"notes": ["A separate calculation in r²SCAN, without spin–orbit coupling, gave 84 μΩ cm at 300 K, so either value may be well off.", "The values aren't for the structure given, but for the one to which it relaxes again in PBEsol without dispersion forces or spin–orbit coupling, where its volume is 3.4% smaller.", "In μΩ cm, the resistivity is 1207 times the transport coupling, λ_tr, over the square of the plasma energy in eV, times 0.98 for how fully 300 K excites the phonons, and times 1.01 for the rest: the current favours the states that scatter least, and the bands change within kT of the Fermi level. The rise with temperature and the value at 77 K are by Ziman's formula, which at 77 K lay 10 to 80% above the full Boltzmann equation in our tests.", "The wire is a square one along a, the best of three directions at right angles, whose walls scatter every electron diffusely. Wires in other directions may differ: in our two tests on cubic metals, they gave up to 7% more in NiAl, and about twice as much in ReO₃.", "The mean free path isn't scaled to the converged plasma energy, and its convergence with the mesh for the Fermi surface wasn't checked. With an eighth of the points on the mesh for the Fermi surface, the resistivity comes out within 1%, and changes by up to 3% along single directions, and the wire's differs by under 1%. The full mesh's density of states is within 3% of the converged one. The phonons' own mesh wasn't refined. At q = (0, 0, 0.5), q = (0.5, 0, 0) and q = (0.5, 0.5, 0.5) in the reciprocal axes of the cell that is given, where a distortion would double the primitive cell, the phonons are merely interpolated, so an instability there could be missed."]}, "run_times": {"this_property": ["PBEsol single point, 2 runs (10 atoms): 5 s (36 k-points) and 11 s (288 k-points) on 4 vCPUs.", "PBEsol relaxation (10 atoms, 128 k-points, 7 steps): 19 s on 4 vCPUs (AMD EPYC).", "PBEsol+SOC DFPT electron–phonon coupling with its ground state, Boltzmann resistivity and Eliashberg equations (10 atoms, 108 k-points, 4-point q-mesh, 2,048-point fine k- and q-mesh): 43 min on 60 vCPUs (AMD EPYC).", "Together these used 43 vCPU-hours."]}}